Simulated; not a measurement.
{"formula": "SiC", "space_group": "R3m", "property": "Seebeck coefficient against doping and temperature", "of": {"carriers": "holes"}, "method": {"name": "Boltzmann equation at a constant relaxation time, on r²SCAN's bands with spin–orbit coupling", "program": "The DFT code and BoltzTraP2 26.3.1", "known_error": "In our only tests with gaps over 1 eV in r²SCAN, on three oxides and TiCoSb, whose gaps reach 2.2 eV, it fell short of all 14 measured coefficients, typically by a third. Our checks add no k-points between the lines that a note describes, so a value can occasionally be off by several times what they show, above all where many bands cross near an edge, as in a supercell."}, "notes": ["Each mass is that of one parabolic band with as many holes and the same conductivity or Seebeck coefficient.", "The values without an axis are for grains of all orientations side by side.", "While one sign of carrier conducts, the coefficient depends on how the relaxation time changes with energy, and not on its length. The second set of values has scattering in proportion to the density of states, which in doped crystals missed measurements by more, nearly always falling short, and sometimes had the wrong sign.", "The highest power factor is sought among the dopings of 10¹⁷ to 10²¹ per cm³ that give the coefficient the carriers' own sign, and leave the Fermi level within 0.5 eV of the gap.", "Doping only moves the Fermi level in the static crystal's bands, which is crude at 10²¹ per cm³. Phonon drag and polarons are left out, and whether the crystal can be so doped or so heated isn't calculated.", "The remaining notes are on the crystal's structure and ground state.", "The gap in r²SCAN is typically 20 to 30% too narrow, by our tests."], "structure": {"cell": {"a": 3.078, "c": 128.413}, "sites": [["Si", "3a", 0, 0, 0], ["Si", "3a", 0, 0, 0.0392], ["Si", "3a", 0, 0, 0.0785], ["Si", "3a", 0, 0, 0.1569], ["Si", "3a", 0, 0, 0.1961], ["Si", "3a", 0, 0, 0.2745], ["Si", "3a", 0, 0, 0.3137], ["Si", "3a", 0, 0, 0.3922], ["Si", "3a", 0, 0, 0.451], ["Si", "3a", 0, 0, 0.5098], ["Si", "3a", 0, 0, 0.5686], ["Si", "3a", 0, 0, 0.6275], ["Si", "3a", 0, 0, 0.6863], ["Si", "3a", 0, 0, 0.7647], ["Si", "3a", 0, 0, 0.804], ["Si", "3a", 0, 0, 0.8824], ["Si", "3a", 0, 0, 0.9216], ["C", "3a", 0, 0, 0.0147], ["C", "3a", 0, 0, 0.0539], ["C", "3a", 0, 0, 0.0932], ["C", "3a", 0, 0, 0.1716], ["C", "3a", 0, 0, 0.2108], ["C", "3a", 0, 0, 0.2892], ["C", "3a", 0, 0, 0.3285], ["C", "3a", 0, 0, 0.4069], ["C", "3a", 0, 0, 0.4658], ["C", "3a", 0, 0, 0.5246], ["C", "3a", 0, 0, 0.5834], ["C", "3a", 0, 0, 0.6422], ["C", "3a", 0, 0, 0.701], ["C", "3a", 0, 0, 0.7794], ["C", "3a", 0, 0, 0.8187], ["C", "3a", 0, 0, 0.8971], ["C", "3a", 0, 0, 0.9363]], "relaxed_in": "r²SCAN", "starting_structure": "a calculated one from the Materials Project"}, "values": {"net_doping_per_cm3": [1e+18, 1e+19, 1e+20, 1e+21], "seebeck_coefficient_microvolt_per_K": {"300 K": [604, 406, 212, 71], "600 K": [691, 493, 297, 124], "900 K": [743, 545, 348, 164]}, "seebeck_coefficient_with_scattering_by_density_of_states_microvolt_per_K": {"300 K": [554, 356, 165, 50], "600 K": [640, 442, 248, 92], "900 K": [695, 496, 301, 127]}, "seebeck_coefficient_by_axis_microvolt_per_K": {"a": {"300 K": [600, 402, 208, 72], "600 K": [690, 492, 297, 126], "900 K": [745, 547, 350, 167]}, "c": {"300 K": [null, null, null, null], "600 K": [null, null, null, null], "900 K": [null, null, null, null]}}, "conductivity_over_relaxation_time_1e18_per_ohm_m_s": {"300 K": [null, null, null, null], "600 K": [null, null, null, null], "900 K": [null, null, null, null]}, "conductivity_over_relaxation_time_by_axis_1e18_per_ohm_m_s": {"a": {"300 K": [0.022, 0.22, 2.3, 21], "600 K": [0.022, 0.22, 2.2, 21], "900 K": [0.022, 0.22, 2.2, 21]}, "c": {"300 K": [null, null, null, null], "600 K": [null, null, null, null], "900 K": [null, null, null, null]}}, "fermi_level_below_the_valence_band_top_eV": {"300 K": [-0.11, -0.05, 0.02, 0.16], "600 K": [-0.28, -0.16, -0.04, 0.14], "900 K": [-0.47, -0.29, -0.11, 0.12]}, "conductivity_mass_in_electron_masses": {"300 K": [null, null, null, null], "600 K": [null, null, null, null], "900 K": [null, null, null, null]}, "seebeck_mass_in_electron_masses": {"300 K": [2.3, 2.3, 2.3, 2.4], "600 K": [2.3, 2.3, 2.3, 2.4], "900 K": [2.3, 2.3, 2.3, 2.3]}, "highest_power_factor_over_relaxation_time_1e10_W_per_m_K2_s": {"300 K": null, "600 K": null, "900 K": null}, "doping_at_that_power_factor_per_cm3": {"300 K": null, "600 K": null, "900 K": null}, "seebeck_coefficient_at_that_power_factor_microvolt_per_K": {"300 K": null, "600 K": null, "900 K": null}, "gap_of_these_bands_eV": 2.35}, "ground_state": {"method": "r²SCAN", "program": "dft", "energy_above_hull_meV_per_atom": 0, "magnetic_order": "none"}, "notes_on_the_results": {"notes": ["The bands have a gap of 2.35 eV, against a gap of 2.36 eV without spin–orbit coupling.", "The sums count the calculated bands' states within 1.2 eV of the band edges, with BoltzTraP2's limit on the Fermi function's argument (fd._FD_XMAX) set to 60. For the second set, our script finds the mean squared velocity at each energy in bins of 0.005 meV, on up to eight randomly shifted k-meshes.", "BoltzTraP2 interpolated the bands from 446 k-points that symmetry leaves distinct, and misses further points near the edges by about 4 meV. The crystal's lattice planes lie up to 42.8 Å apart, so each k-point near a band edge was put on a line of 16 across the zone, at right angles to those planes. As a check, the sums were repeated with lines of half as many, and with a Fourier series that is smoother from one line to the next, each time with other random shifts. That changes the given tables of Seebeck coefficients and conductivities by 5% or less, with a coefficient's size taken as at least 86 μV/K and at most 500. Any that it changes by over 5%, or doesn't give, is null, as is an axis's coefficient wherever its conductivity is. So is any mass or power factor that rests on one, or itself changes by over 10%, or whose best doping isn't settled."]}, "run_times": {"this_property": ["r²SCAN+SOC single point with band energies, 3 runs (34 atoms, 64 k-points): from 34 s (bands at 26 k-points) to 68 s (bands at 66 k-points) on 16 vCPUs (AMD EPYC), summing to 2.3 min.", "r²SCAN+SOC single point with band energies, 2 runs (34 atoms, 64 k-points): 3.8 min (bands at 189 k-points) and 10 min (bands at 190 k-points) on 16 vCPUs (Intel Xeon).", "BoltzTraP2, band interpolation and Boltzmann transport (34 atoms, 84 bands, 446 irreducible k-points): 9.6 min on 16 vCPUs (AMD EPYC).", "BoltzTraP2, band interpolation and Boltzmann transport, 2 runs (34 atoms, 84 bands): 2.5 min (230 irreducible k-points) and 13 min (446 irreducible k-points) on 4 vCPUs (AMD EPYC).", "Together these used 7.9 vCPU-hours."]}}